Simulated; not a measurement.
{"formula": "ZnSe", "space_group": "P6_3mc", "property": "band gap under pressure", "method": {"name": "r²SCAN, from cells of slightly less and more volume with the shape and atoms relaxed, at 0 K", "program": "dft", "known_error": "In our tests of r²SCAN on nine mostly stiff crystals without moments, the gap's dE/d ln V was on average 1.0 eV from the measured one and its dE/dP 7 meV per GPa, though a soft crystal's error per GPa can be many times that."}, "notes": ["The remaining notes are on the crystal's structure and ground state.", "The gap in r²SCAN is typically 20 to 30% too narrow, by our tests."], "structure": {"cell": {"a": 4, "c": 6.57}, "sites": [["Zn", "2b", "1/3", "2/3", 0], ["Se", "2b", "1/3", "2/3", 0.374]], "relaxed_in": "r²SCAN", "starting_structure": "a measured one from the Crystallography Open Database"}, "values": {"gap_slope_with_pressure_meV_per_GPa": 65.9, "gap_slope_with_log_volume_eV": -4.28, "least_direct_gap_slope_with_log_volume_eV": -4.28, "hydrostatic_bulk_modulus_GPa": 64.9}, "measured": ["Measured on ZnSe (F-43m): bulk modulus 64.9 GPa (polycrystal, ultrasonic pulse-echo overlap).", "Measured on ZnSe (zincblende, F-43m): bulk modulus 62 GPa (ultrasonic).", "Measured on ZnSe (F-43m): bulk modulus 62.4 GPa.", "Measured on ZnSe (F-43m): pressure slope of the gap 70 meV/GPa (direct gap E0).", "Measured on ZnSe (F-43m): pressure slope of the gap 72 meV/GPa."], "ground_state": {"method": "r²SCAN", "program": "dft", "energy_above_hull_meV_per_atom": 0, "band_gap_eV": 1.92, "magnetic_order": "none"}, "notes_on_the_results": {"notes": ["With 2% less and more volume (steps of 0.02 in ln V), and the shape and atoms relaxed, the pressure changes by +1.35 and −1.24 GPa, which is a bulk modulus of 64.9 GPa. Each 1% of volume changes a by 0.35% and c by 0.31%.", "The r²SCAN gap changes by +86 meV when squeezed and by −85 meV when stretched, so dE/d ln V is −4.28 eV and dE/dP is 65.9 meV per GPa.", "The gap stays direct, so the least direct gap has nearly the same slope."]}, "run_times": {"this_property": ["r²SCAN relaxation in a fixed cell, 5 runs (4 atoms, 486 k-points): from 6 s (1 step) to 30 s (3 steps) on 4 vCPUs, summing to 65 s.", "r²SCAN single point with band energies, 3 runs (4 atoms, 144 k-points, bands at 48 k-points): 3 to 4 s each on 4 vCPUs (AMD EPYC), summing to 10 s.", "Together these used 5.0 vCPU-minutes."]}}